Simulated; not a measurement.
{"formula": "TlCdAsTe3", "space_group": "P2_1/m", "property": "Bader charges", "method": {"name": "r²SCAN+rVV10, with Bader's analysis of the density", "program": "our DFT code", "known_error": "In our tests on over 100 crystals, our DFT code's and VASP's mean charges of an element differed by 0.01 e in the median, and by about 0.3 e at most, in perchlorates, where our DFT code's match a calculation with all the electrons."}, "notes": ["Sites are numbered by element in the order of the structure's list, and are given only where an element's atoms differ by 0.05 e or more.", "A Bader charge is not an oxidation state: in a salt it's usually smaller, and in an alloy it also counts how the atoms share the space.", "Our own script averages the atoms' charges, and gives any maximum of the density on a bond between two like atoms of a non-metal or metalloid to those atoms.", "The values leave out spin–orbit coupling.", "The remaining notes are on the crystal's structure and ground state.", "Without spin–orbit coupling, a narrow gap in r²SCAN+rVV10 of a compound of Sb, Te, Hg or Tl can be too wide as well as too narrow.", "With spin–orbit coupling a gap in r²SCAN+rVV10 is usually too narrow, so it needn't be nearer the real one than the gap without."], "values": {"mean_charges_e": {"Tl": 0.47, "Cd": 0.53, "As": 0.22, "Te": -0.41}, "charges_of_unlike_sites_e": {"Te1": -0.37, "Te2": -0.23, "Te3": -0.63}, "mean_basin_volumes_Å3": {"Tl": 31.3, "Cd": 21.0, "As": 21.3, "Te": 38.0}}, "structure": {"cell": {"a": 8.681, "b": 4.353, "c": 10.292, "beta": 105.37}, "sites": [["Tl", "2e", 0.2129, 0.25, 0.256], ["Cd", "2e", 0.0873, 0.25, 0.6138], ["As", "2e", 0.6749, 0.25, 0.1127], ["Te", "2e", 0.1067, 0.25, 0.8912], ["Te", "2e", 0.547, 0.25, 0.85], ["Te", "2e", 0.7466, 0.25, 0.4649]], "relaxed_in": "r²SCAN+rVV10", "starting_structure": "a calculated one from the Alexandria database"}, "ground_state": {"method": "r²SCAN+rVV10", "program": "our DFT code", "energy_above_hull_meV_per_atom": 28, "magnetic_order": "none"}, "run_times": {"this_property": ["Our DFT code, r²SCAN+rVV10 single point with Bader charges (12 atoms, 120 k-points): 22 s on 16 vCPUs (Intel Xeon)."]}}